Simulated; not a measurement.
{"material": "amorphous ZrO₂ on InGaAs₂", "family": "amorphous oxides melted in DFT on cubic channels", "design": {"channel": "InGaAs2", "host": "Zr", "guest": null, "share": 0.5, "nitrogen": 0}, "what": "one periodic stack of amorphous ZrO₂ and InGaAs₂(001), with two interfaces", "formula": "Ga24In24Zr46As40O104", "method": "A stack is periodic, with two abrupt interfaces on InGaAs₂(001), and has no native oxide, interlayer, hydrogen or fixed charge. Both of the channel's faces end in Ga and In. The insulator has just enough extra anions to take the electrons of the faces' cut bonds. The channel is an unstrained, ordered cell of eight atoms, and not a random alloy. The insulator was first melted and quenched between the faces by the learned potential PET-MAD. It was melted again by Langevin dynamics in r²SCAN (420 eV, Γ point, steps of 3 fs, every mass set to 25 u), for 3.6 ps at 4500 K, and cooled over 8.1 ps. The channel was held as the potential had left it, and its outer three planes were freed below 1100 K. Then r²SCAN relaxed it for up to about eight steps at one k-point, with the channel's inner planes held, and lined up the two sides by the potentials at their atoms. The insulator's edges are medians over 6 cells of the glass alone, which PET-MAD quenched and r²SCAN relaxed. They are from PBE0 with 1/ε∞ of exact exchange, in one snapshot of PET-MAD's zero-point and 300 K vibrations. The channel's edges are HSE06's at r²SCAN's lattice, with the valence edge raised as spin–orbit coupling raises r²SCAN's. The code is our DFT code, but for the channel's lattice and spin–orbit shift and the glass's ε∞, which are VASP's.", "check_against_measurements": {"summary": "This method failed its check, on eight pairs whose measured values were already known, all by internal photoemission in one group. The insulator's conduction edge over the channel's valence edge was 0.46 eV off about its mean miss (root mean square), where 0.35 was asked. The same stacks gave about 0.6 without the DFT melt, and one value for every pair would give 0.22. The edge lay 0.4 eV too low on silicon, on average, with ZrO₂'s 0.9 eV too low, and 0.4 eV too high on Ge and GaAs. Barriers for holes weren't scored. The channel's gap, which the barrier for electrons subtracts, is unchecked, as are the density, the permittivity and the bonds.", "properties": {}}, "caveats": ["The channel's faces keep much of the shape that the potential gave them. In trials, about three quarters of silicon's bonds to the insulator outlasted the DFT melt, and a third of Ge's and GaAs's. A silica-rich glass may melt only in part, as half or more of a silica layer's bonds outlasted it too.", "A stack has a gap if r²SCAN gives it over 0.3 eV at its one k-point. The others are averaged in, and the mean is unsound if they are the majority.", "By our own rule, a cell is partly crystallised if its cations' strongest Bragg peak is over half a perfect crystal's. Glassy ones have 0.15 to 0.4 of it, and some lie between.", "The hybrid's gaps of these glasses can miss those of real films by about 2 eV either way. Silica's is 9.9 eV against a measured 8.9 (Afanas'ev and Stesmans, 2000)."], "this_stack": {"electron_barrier_ev": 2.271, "hole_barrier_ev": 2.656, "r2scan_gap_at_one_k_point_ev": 1.297}, "mean_of_all_stacks": {"electron_barrier_ev": 2.298, "hole_barrier_ev": 2.629, "percent_with_a_gap": 100.0}, "partly_crystallised": false, "strongest_bragg_peak_of_the_cations": 0.306, "mean_atom_of_the_channel_faces": {"bonds_to_insulator_anions": 2.188, "bonds_to_insulator_cations": 0.0, "bonds_along_the_face": 0.0, "share_with_under_four_bonds": 0.0}, "largest_force_left_ev_angstrom": 0.093, "without_the_dft_melt": {"electron_barrier_ev": 2.237, "hole_barrier_ev": 2.69}, "share_of_face_bonds_that_outlasted_the_dft_melt": 0.22, "share_of_insulator_bonds_that_outlasted_it": 0.14, "oxygen_oxygen_bonds": 0, "structure_from_learned_potential": {"lattice_angstrom": [[11.782, 0.0, 0.0], [0.0, 11.782, 0.0], [0.0, 0.0, 30.864]], "sites_fractional": [["Ga", 0.0034, 0.0016, 0.4804], ["In", 0.2854, 0.2957, 0.4737], ["Ga", 0.9951, 0.5292, 0.4744], ["In", 0.2106, 0.746, 0.4898], ["Ga", 0.5255, 0.0205, 0.4701], ["In", 0.7185, 0.2542, 0.4795], ["Ga", 0.4994, 0.5094, 0.4743], ["In", 0.7193, 0.7531, 0.4841], ["As", 0.1095, 0.3829, 0.4326], ["As", 0.387, 0.1348, 0.4296], ["As", 0.1194, 0.8809, 0.4307], ["As", 0.3735, 0.6412, 0.4354], ["As", 0.609, 0.3812, 0.4256], ["As", 0.8778, 0.1314, 0.4357], ["As", 0.6137, 0.8726, 0.4257], ["As", 0.8735, 0.6461, 0.4299], ["Ga", 0.9977, 0.2486, 0.3847], ["In", 0.2533, 0.0021, 0.3822], ["Ga", 0.0026, 0.7554, 0.3821], ["In", 0.2521, 0.5065, 0.384], ["Ga", 0.5018, 0.2515, 0.3795], ["In", 0.7556, 0.0043, 0.3828], ["Ga", 0.4924, 0.7471, 0.382], ["In", 0.7544, 0.5048, 0.382], ["As", 0.1151, 0.125, 0.334], ["As", 0.385, 0.375, 0.334], ["As", 0.1151, 0.625, 0.334], ["As", 0.385, 0.875, 0.334], ["As", 0.6151, 0.125, 0.334], ["As", 0.885, 0.375, 0.334], ["As", 0.6151, 0.625, 0.334], ["As", 0.885, 0.875, 0.334], ["Ga", 0.0, 0.0, 0.2863], ["In", 0.25, 0.25, 0.2863], ["Ga", 0.0, 0.5, 0.2863], ["In", 0.25, 0.75, 0.2863], ["Ga", 0.5, 0.0, 0.2863], ["In", 0.75, 0.25, 0.2863], ["Ga", 0.5, 0.5, 0.2863], ["In", 0.75, 0.75, 0.2863], ["As", 0.1151, 0.375, 0.2386], ["As", 0.385, 0.125, 0.2386], ["As", 0.1151, 0.875, 0.2386], ["As", 0.385, 0.625, 0.2386], ["As", 0.6151, 0.375, 0.2386], ["As", 0.885, 0.125, 0.2386], ["As", 0.6151, 0.875, 0.2386], ["As", 0.885, 0.625, 0.2386], ["Ga", 0.0, 0.25, 0.1909], ["In", 0.25, 0.0, 0.1909], ["Ga", 0.0, 0.75, 0.1909], ["In", 0.25, 0.5, 0.1909], ["Ga", 0.5, 0.25, 0.1909], ["In", 0.75, 0.0, 0.1909], ["Ga", 0.5, 0.75, 0.1909], ["In", 0.75, 0.5, 0.1909], ["As", 0.1151, 0.125, 0.1431], ["As", 0.385, 0.375, 0.1431], ["As", 0.1151, 0.625, 0.1431], ["As", 0.385, 0.875, 0.1431], ["As", 0.6151, 0.125, 0.1431], ["As", 0.885, 0.375, 0.1431], ["As", 0.6151, 0.625, 0.1431], ["As", 0.885, 0.875, 0.1431], ["Ga", 0.0021, 0.9978, 0.0955], ["In", 0.2558, 0.2438, 0.0946], ["Ga", 0.0053, 0.492, 0.0936], ["In", 0.2566, 0.7449, 0.0948], ["Ga", 0.5047, 0.0005, 0.096], ["In", 0.7506, 0.254, 0.0922], ["Ga", 0.5063, 0.4988, 0.095], ["In", 0.7621, 0.7399, 0.0951], ["As", 0.1353, 0.3775, 0.0452], ["As", 0.3839, 0.1111, 0.0462], ["As", 0.1215, 0.8719, 0.0487], ["As", 0.4058, 0.6312, 0.0472], ["As", 0.6144, 0.3828, 0.0412], ["As", 0.8975, 0.1298, 0.0469], ["As", 0.6382, 0.8855, 0.0524], ["As", 0.8885, 0.6106, 0.042], ["Ga", 0.0495, 0.2217, 0.0031], ["In", 0.2671, 0.9651, 0.9933], ["Ga", 0.0452, 0.7127, 0.0056], ["In", 0.2859, 0.497, 0.9982], ["Ga", 0.4811, 0.2527, 0.0005], ["In", 0.7819, 0.9883, 0.9985], ["Ga", 0.5215, 0.7722, 0.0044], ["In", 0.7229, 0.5326, 0.986], ["O", 0.3644, 0.418, 0.7433], ["O", 0.7587, 0.9068, 0.5231], ["Zr", 0.6951, 0.7743, 0.9113], ["Zr", 0.6629, 0.2888, 0.5954], ["Zr", 0.2314, 0.9621, 0.6755], ["O", 0.0508, 0.1127, 0.5174], ["O", 0.0598, 0.2053, 0.6098], ["Zr", 0.4386, 0.1884, 0.6393], ["O", 0.286, 0.3337, 0.6328], ["Zr", 0.0312, 0.5555, 0.568], ["Zr", 0.0225, 0.9065, 0.9221], ["O", 0.8641, 0.8161, 0.894], ["O", 0.6728, 0.8954, 0.6061], ["O", 0.3947, 0.4187, 0.5052], ["Zr", 0.1711, 0.7579, 0.8106], ["O", 0.2161, 0.3359, 0.9011], ["O", 0.2344, 0.0908, 0.7201], ["O", 0.4697, 0.618, 0.8251], ["O", 0.7959, 0.6904, 0.5412], ["Zr", 0.7448, 0.0751, 0.8368], ["O", 0.0465, 0.7025, 0.7647], ["Zr", 0.4183, 0.7471, 0.7242], ["Zr", 0.908, 0.5876, 0.7707], ["O", 0.3219, 0.5646, 0.9311], ["O", 0.3852, 0.35, 0.9684], ["O", 0.4498, 0.2616, 0.8832], ["Zr", 0.6625, 0.1135, 0.7082], ["O", 0.38, 0.8914, 0.6934], ["Zr", 0.6572, 0.0084, 0.5576], ["O", 0.6235, 0.1159, 0.5008], ["O", 0.6316, 0.5897, 0.599], ["O", 0.1649, 0.365, 0.7038], ["O", 0.6605, 0.6655, 0.8585], ["O", 0.1756, 0.3139, 0.7877], ["O", 0.2556, 0.6197, 0.7273], ["O", 0.5709, 0.7551, 0.6842], ["O", 0.3555, 0.5581, 0.5855], ["O", 0.2774, 0.0511, 0.6182], ["O", 0.5861, 0.439, 0.7792], ["O", 0.5646, 0.1624, 0.9589], ["O", 0.9983, 0.71, 0.588], ["Zr", 0.6221, 0.6141, 0.7886], ["O", 0.6224, 0.697, 0.967], ["Zr", 0.73, 0.5324, 0.5507], ["O", 0.9149, 0.0217, 0.8507], ["O", 0.6034, 0.2491, 0.6568], ["O", 0.7878, 0.6178, 0.9258], ["Zr", 0.1674, 0.1273, 0.5604], ["O", 0.41, 0.9559, 0.8271], ["O", 0.5384, 0.8474, 0.8922], ["Zr", 0.7405, 0.3478, 0.7884], ["O", 0.9551, 0.5888, 0.7016], ["O", 0.6842, 0.9371, 0.699], ["Zr", 0.5536, 0.9076, 0.6507], ["O", 0.4236, 0.8259, 0.6122], ["O", 0.2593, 0.2552, 0.5394], ["O", 0.1394, 0.8622, 0.7228], ["O", 0.0448, 0.0268, 0.6761], ["Zr", 0.3472, 0.5476, 0.7894], ["O", 0.4713, 0.4531, 0.6631], ["O", 0.4163, 0.1943, 0.7872], ["O", 0.6567, 0.267, 0.7395], ["O", 0.9742, 0.4749, 0.6237], ["O", 0.8165, 0.2015, 0.8045], ["Zr", 0.9463, 0.6395, 0.8918], ["O", 0.5832, 0.0911, 0.8707], ["O", 0.3908, 0.6487, 0.6649], ["O", 0.744, 0.3805, 0.9353], ["Zr", 0.917, 0.8565, 0.8263], ["O", 0.1053, 0.608, 0.5075], ["O", 0.9172, 0.9709, 0.6001], ["Zr", 0.1429, 0.423, 0.8444], ["O", 0.3294, 0.7593, 0.783], ["O", 0.2914, 0.753, 0.8664], ["Zr", 0.4442, 0.7966, 0.8394], ["Zr", 0.3779, 0.9418, 0.5643], ["O", 0.0262, 0.1536, 0.7663], ["Zr", 0.6169, 0.2619, 0.9056], ["Zr", 0.5398, 0.3823, 0.7187], ["Zr", 0.0303, 0.3283, 0.7477], ["O", 0.6223, 0.5829, 0.5014], ["O", 0.3208, 0.4376, 0.8402], ["O", 0.7673, 0.4104, 0.6151], ["Zr", 0.3075, 0.4868, 0.6823], ["O", 0.7763, 0.1742, 0.8962], ["O", 0.7589, 0.6973, 0.7589], ["Zr", 0.4086, 0.1172, 0.8434], ["O", 0.086, 0.0643, 0.9002], ["Zr", 0.3853, 0.4184, 0.903], ["Zr", 0.1025, 0.3596, 0.637], ["Zr", 0.336, 0.3982, 0.571], ["Zr", 0.9308, 0.1019, 0.6369], ["O", 0.933, 0.9411, 0.971], ["Zr", 0.5697, 0.5971, 0.6572], ["O", 0.8873, 0.9071, 0.7597], ["O", 0.9097, 0.6777, 0.8289], ["O", 0.5011, 0.0477, 0.5962], ["O", 0.0161, 0.457, 0.7935], ["O", 0.744, 0.1454, 0.5841], ["Zr", 0.8903, 0.3033, 0.9046], ["O", 0.5052, 0.9365, 0.5214], ["O", 0.8606, 0.4125, 0.7424], ["O", 0.1851, 0.7936, 0.6494], ["O", 0.1864, 0.8667, 0.9426], ["O", 0.9103, 0.4934, 0.5271], ["O", 0.1045, 0.563, 0.89], ["O", 0.4391, 0.8901, 0.9749], ["O", 0.068, 0.7906, 0.8657], ["Zr", 0.8549, 0.4518, 0.6729], ["O", 0.9849, 0.2755, 0.9533], ["O", 0.0213, 0.2757, 0.857], ["Zr", 0.7034, 0.8732, 0.7584], ["O", 0.2793, 0.7853, 0.5507], ["O", 0.6925, 0.3415, 0.8521], ["Zr", 0.2009, 0.6901, 0.9217], ["O", 0.7454, 0.8957, 0.8261], ["O", 0.1718, 0.136, 0.9792], ["O", 0.4816, 0.2937, 0.5877], ["O", 0.1764, 0.5666, 0.651], ["O", 0.8932, 0.4698, 0.8812], ["O", 0.1914, 0.5871, 0.8125], ["O", 0.5521, 0.7912, 0.7768], ["O", 0.5562, 0.4485, 0.9045], ["O", 0.8126, 0.127, 0.6803], ["Zr", 0.2976, 0.7049, 0.6104], ["O", 0.1549, 0.4339, 0.5766], ["O", 0.5164, 0.0625, 0.6779], ["Zr", 0.5216, 0.9949, 0.9311], ["O", 0.2324, 0.1388, 0.8468], ["Zr", 0.2191, 0.1685, 0.9171], ["O", 0.1781, 0.642, 0.9872], ["O", 0.6697, 0.0455, 0.7724], ["O", 0.0824, 0.9392, 0.8037], ["O", 0.6808, 0.4958, 0.6916], ["O", 0.9638, 0.3158, 0.6807], ["Zr", 0.8939, 0.8325, 0.5626], ["Zr", 0.1119, 0.6879, 0.6993], ["O", 0.4938, 0.5933, 0.7386], ["O", 0.362, 0.0686, 0.9166], ["O", 0.9884, 0.873, 0.5141], ["O", 0.6838, 0.9359, 0.9441], ["Zr", 0.0291, 0.9886, 0.7413], ["O", 0.4162, 0.2541, 0.6997], ["O", 0.6905, 0.3637, 0.5341], ["Zr", 0.2966, 0.2361, 0.7471], ["Zr", 0.7126, 0.5033, 0.8792], ["Zr", 0.0621, 0.1184, 0.8349], ["O", 0.2611, 0.0142, 0.5295], ["O", 0.0189, 0.7247, 0.9444], ["O", 0.7659, 0.5171, 0.8098]]}, "structure_after_r2scan_melt": {"lattice_angstrom": [[11.782, 0.0, 0.0], [0.0, 11.782, 0.0], [0.0, 0.0, 30.864]], "sites_fractional": [["Ga", 0.0118, 0.0092, 0.4759], ["In", 0.2979, 0.303, 0.4865], ["Ga", 0.9805, 0.4767, 0.4695], ["In", 0.2318, 0.7474, 0.4954], ["Ga", 0.5227, 0.031, 0.4731], ["In", 0.7501, 0.2555, 0.4751], ["Ga", 0.4998, 0.511, 0.4735], ["In", 0.7238, 0.706, 0.4863], ["As", 0.1256, 0.3634, 0.4305], ["As", 0.3833, 0.1414, 0.4313], ["As", 0.1195, 0.8659, 0.4332], ["As", 0.3669, 0.6347, 0.4351], ["As", 0.6141, 0.381, 0.4267], ["As", 0.8847, 0.1272, 0.4301], ["As", 0.6143, 0.8642, 0.4361], ["As", 0.8801, 0.6268, 0.4313], ["Ga", 0.0075, 0.2476, 0.3825], ["In", 0.2511, 0.9996, 0.3846], ["Ga", 0.0016, 0.7539, 0.3829], ["In", 0.2456, 0.5014, 0.383], ["Ga", 0.499, 0.2508, 0.3803], ["In", 0.7476, 0.9934, 0.3859], ["Ga", 0.4961, 0.7487, 0.3842], ["In", 0.7534, 0.4996, 0.3813], ["As", 0.1151, 0.125, 0.334], ["As", 0.385, 0.375, 0.334], ["As", 0.1151, 0.625, 0.334], ["As", 0.385, 0.875, 0.334], ["As", 0.6151, 0.125, 0.334], ["As", 0.885, 0.375, 0.334], ["As", 0.6151, 0.625, 0.334], ["As", 0.885, 0.875, 0.334], ["Ga", 0.0, 0.0, 0.2863], ["In", 0.25, 0.25, 0.2863], ["Ga", 0.0, 0.5, 0.2863], ["In", 0.25, 0.75, 0.2863], ["Ga", 0.5, 0.0, 0.2863], ["In", 0.75, 0.25, 0.2863], ["Ga", 0.5, 0.5, 0.2863], ["In", 0.75, 0.75, 0.2863], ["As", 0.1151, 0.375, 0.2386], ["As", 0.385, 0.125, 0.2386], ["As", 0.1151, 0.875, 0.2386], ["As", 0.385, 0.625, 0.2386], ["As", 0.6151, 0.375, 0.2386], ["As", 0.885, 0.125, 0.2386], ["As", 0.6151, 0.875, 0.2386], ["As", 0.885, 0.625, 0.2386], ["Ga", 0.0, 0.25, 0.1909], ["In", 0.25, 0.0, 0.1909], ["Ga", 0.0, 0.75, 0.1909], ["In", 0.25, 0.5, 0.1909], ["Ga", 0.5, 0.25, 0.1909], ["In", 0.75, 0.0, 0.1909], ["Ga", 0.5, 0.75, 0.1909], ["In", 0.75, 0.5, 0.1909], ["As", 0.1151, 0.125, 0.1431], ["As", 0.385, 0.375, 0.1431], ["As", 0.1151, 0.625, 0.1431], ["As", 0.385, 0.875, 0.1431], ["As", 0.6151, 0.125, 0.1431], ["As", 0.885, 0.375, 0.1431], ["As", 0.6151, 0.625, 0.1431], ["As", 0.885, 0.875, 0.1431], ["Ga", 0.9977, 0.9996, 0.0955], ["In", 0.2598, 0.2421, 0.0946], ["Ga", 0.996, 0.4982, 0.0958], ["In", 0.2484, 0.7515, 0.0944], ["Ga", 0.4984, 0.999, 0.0943], ["In", 0.7514, 0.2517, 0.0914], ["Ga", 0.5032, 0.505, 0.0958], ["In", 0.7543, 0.7469, 0.0939], ["As", 0.1214, 0.3751, 0.0523], ["As", 0.3957, 0.1258, 0.041], ["As", 0.1196, 0.8766, 0.0445], ["As", 0.3937, 0.6328, 0.0479], ["As", 0.6169, 0.3985, 0.0432], ["As", 0.887, 0.1176, 0.044], ["As", 0.6286, 0.8869, 0.0483], ["As", 0.8862, 0.6162, 0.0428], ["Ga", 0.0176, 0.2531, 0.0045], ["In", 0.2587, 0.9961, 0.9924], ["Ga", 0.0428, 0.7099, 0.0034], ["In", 0.2753, 0.4803, 0.0059], ["Ga", 0.508, 0.2753, 0.9942], ["In", 0.7675, 0.9784, 0.988], ["Ga", 0.4969, 0.777, 0.0039], ["In", 0.7083, 0.5581, 0.9846], ["O", 0.2829, 0.5559, 0.8183], ["O", 0.2245, 0.3072, 0.5444], ["Zr", 0.4749, 0.007, 0.9212], ["Zr", 0.5465, 0.3802, 0.568], ["Zr", 0.2289, 0.2752, 0.7047], ["O", 0.0988, 0.1187, 0.5031], ["O", 0.1087, 0.1376, 0.6807], ["Zr", 0.218, 0.0284, 0.6509], ["O", 0.2397, 0.0768, 0.5885], ["Zr", 0.8412, 0.3914, 0.5649], ["Zr", 0.8713, 0.7471, 0.916], ["O", 0.875, 0.0835, 0.9407], ["O", 0.2159, 0.878, 0.5444], ["O", 0.4527, 0.3879, 0.5088], ["Zr", 0.2305, 0.9014, 0.8876], ["O", 0.4686, 0.1908, 0.9266], ["O", 0.0819, 0.997, 0.8621], ["O", 0.4049, 0.8626, 0.89], ["O", 0.9174, 0.5333, 0.5825], ["Zr", 0.7202, 0.9988, 0.8695], ["O", 0.2411, 0.6881, 0.7442], ["Zr", 0.6897, 0.4587, 0.6595], ["Zr", 0.6912, 0.6996, 0.8074], ["O", 0.833, 0.6849, 0.8496], ["O", 0.1205, 0.1788, 0.9664], ["O", 0.3242, 0.6206, 0.92], ["Zr", 0.4666, 0.8693, 0.8222], ["O", 0.1079, 0.4913, 0.6275], ["Zr", 0.6182, 0.1067, 0.562], ["O", 0.6491, 0.1066, 0.497], ["O", 0.8301, 0.587, 0.6578], ["O", 0.0392, 0.6939, 0.6933], ["O", 0.5406, 0.4908, 0.9001], ["O", 0.8156, 0.8191, 0.9669], ["O", 0.3396, 0.2014, 0.809], ["O", 0.4631, 0.7833, 0.566], ["O", 0.4368, 0.5712, 0.7093], ["O", 0.0209, 0.0662, 0.6024], ["O", 0.6742, 0.1238, 0.7805], ["O", 0.9227, 0.3244, 0.9654], ["O", 0.2442, 0.3924, 0.7539], ["Zr", 0.623, 0.7139, 0.6974], ["O", 0.5565, 0.7333, 0.8537], ["Zr", 0.571, 0.6629, 0.5768], ["O", 0.4836, 0.9848, 0.7659], ["O", 0.5152, 0.219, 0.5903], ["O", 0.5635, 0.6763, 0.963], ["Zr", 0.1197, 0.1844, 0.5588], ["O", 0.6967, 0.5335, 0.8174], ["O", 0.128, 0.946, 0.9406], ["Zr", 0.8203, 0.2396, 0.8243], ["O", 0.9275, 0.3966, 0.8283], ["O", 0.5704, 0.6044, 0.6448], ["Zr", 0.1908, 0.1179, 0.8185], ["O", 0.6978, 0.7709, 0.6385], ["O", 0.5342, 0.3884, 0.6371], ["O", 0.8794, 0.8793, 0.6159], ["O", 0.4619, 0.0244, 0.5295], ["Zr", 0.5004, 0.2425, 0.6742], ["O", 0.7859, 0.7183, 0.7511], ["O", 0.4815, 0.2629, 0.7423], ["O", 0.6485, 0.3261, 0.6995], ["O", 0.0872, 0.0097, 0.7814], ["O", 0.9451, 0.2314, 0.7745], ["Zr", 0.4839, 0.6471, 0.9062], ["O", 0.7469, 0.3383, 0.7825], ["O", 0.0627, 0.5458, 0.5107], ["O", 0.6442, 0.2857, 0.9548], ["Zr", 0.9641, 0.9259, 0.8169], ["O", 0.2877, 0.6558, 0.6474], ["O", 0.6949, 0.2884, 0.5437], ["Zr", 0.3995, 0.6305, 0.7666], ["O", 0.5366, 0.0205, 0.8553], ["O", 0.866, 0.8934, 0.8784], ["Zr", 0.6143, 0.4039, 0.7597], ["Zr", 0.0397, 0.8985, 0.579], ["O", 0.9403, 0.2268, 0.8837], ["Zr", 0.8031, 0.2479, 0.9314], ["Zr", 0.0503, 0.3884, 0.7685], ["Zr", 0.7304, 0.978, 0.7598], ["O", 0.5908, 0.5971, 0.5108], ["O", 0.243, 0.6449, 0.5475], ["O", 0.3848, 0.9616, 0.6321], ["Zr", 0.9719, 0.4709, 0.6622], ["O", 0.6824, 0.8889, 0.8137], ["O", 0.6171, 0.9587, 0.5922], ["Zr", 0.5587, 0.324, 0.8907], ["O", 0.0156, 0.7254, 0.5849], ["Zr", 0.3328, 0.3841, 0.8119], ["Zr", 0.0043, 0.1099, 0.7346], ["Zr", 0.1045, 0.5793, 0.5702], ["Zr", 0.9053, 0.1724, 0.6303], ["O", 0.0233, 0.7194, 0.942], ["Zr", 0.3677, 0.9292, 0.5699], ["O", 0.8989, 0.9634, 0.754], ["O", 0.3075, 0.0582, 0.9254], ["O", 0.2758, 0.9151, 0.7021], ["O", 0.7483, 0.3665, 0.8847], ["O", 0.0678, 0.3478, 0.6994], ["Zr", 0.0574, 0.3607, 0.8783], ["O", 0.9674, 0.9268, 0.5232], ["O", 0.4685, 0.4759, 0.7883], ["O", 0.0208, 0.7782, 0.7905], ["O", 0.1632, 0.745, 0.8715], ["O", 0.6903, 0.4732, 0.5888], ["O", 0.788, 0.588, 0.9252], ["O", 0.6482, 0.9834, 0.9327], ["O", 0.3413, 0.7689, 0.8068], ["Zr", 0.4012, 0.5248, 0.6486], ["O", 0.1763, 0.4148, 0.9232], ["O", 0.1534, 0.6014, 0.9839], ["Zr", 0.4506, 0.9629, 0.6948], ["O", 0.4559, 0.5315, 0.5811], ["O", 0.9316, 0.489, 0.7295], ["Zr", 0.1512, 0.5975, 0.9185], ["O", 0.6623, 0.5405, 0.7191], ["O", 0.7124, 0.1657, 0.8764], ["O", 0.1411, 0.8782, 0.6374], ["O", 0.6808, 0.9044, 0.7043], ["O", 0.4178, 0.8949, 0.9752], ["O", 0.8434, 0.3523, 0.6411], ["O", 0.3385, 0.3661, 0.6673], ["O", 0.5515, 0.2895, 0.8275], ["O", 0.8458, 0.0564, 0.8258], ["Zr", 0.849, 0.7014, 0.6059], ["O", 0.7398, 0.7076, 0.5552], ["O", 0.8742, 0.1027, 0.6869], ["Zr", 0.5025, 0.1504, 0.7918], ["O", 0.3668, 0.3437, 0.9753], ["Zr", 0.296, 0.2518, 0.9242], ["O", 0.3725, 0.3422, 0.8777], ["O", 0.5478, 0.7283, 0.7683], ["O", 0.0071, 0.53, 0.8864], ["O", 0.3436, 0.14, 0.6867], ["O", 0.1517, 0.198, 0.7602], ["Zr", 0.7288, 0.9481, 0.6394], ["Zr", 0.9488, 0.657, 0.745], ["O", 0.7676, 0.111, 0.6045], ["O", 0.2939, 0.9851, 0.8337], ["O", 0.8699, 0.3881, 0.5001], ["O", 0.4818, 0.8007, 0.6894], ["Zr", 0.1727, 0.6842, 0.8064], ["O", 0.1511, 0.3571, 0.826], ["O", 0.5648, 0.0845, 0.6736], ["Zr", 0.2041, 0.7602, 0.6841], ["Zr", 0.8264, 0.5133, 0.8629], ["Zr", 0.04, 0.0888, 0.9195], ["O", 0.972, 0.2764, 0.5777], ["O", 0.162, 0.1979, 0.8823], ["O", 0.0621, 0.5621, 0.7863]]}, "structure_after_r2scan": {"lattice_angstrom": [[11.782, 0.0, 0.0], [0.0, 11.782, 0.0], [0.0, 0.0, 30.864]], "sites_fractional": [["Ga", 0.011, 0.0032, 0.4744], ["In", 0.2979, 0.2918, 0.4868], ["Ga", 0.9703, 0.4582, 0.4715], ["In", 0.2284, 0.7427, 0.4917], ["Ga", 0.5231, 0.0202, 0.4749], ["In", 0.733, 0.2454, 0.476], ["Ga", 0.5011, 0.4993, 0.4726], ["In", 0.7231, 0.7046, 0.4883], ["As", 0.1233, 0.3619, 0.4324], ["As", 0.3883, 0.1365, 0.4325], ["As", 0.1208, 0.8659, 0.4312], ["As", 0.374, 0.6335, 0.4351], ["As", 0.6136, 0.3746, 0.4249], ["As", 0.8821, 0.1247, 0.431], ["As", 0.6158, 0.8601, 0.436], ["As", 0.8839, 0.6256, 0.4346], ["Ga", 0.0006, 0.2451, 0.3829], ["In", 0.252, 0.0013, 0.3846], ["Ga", 0.0002, 0.7509, 0.3828], ["In", 0.2468, 0.5011, 0.3844], ["Ga", 0.4988, 0.2503, 0.3801], ["In", 0.7477, 0.9943, 0.385], ["Ga", 0.4961, 0.7467, 0.3841], ["In", 0.7535, 0.5033, 0.382], ["As", 0.1151, 0.125, 0.334], ["As", 0.385, 0.375, 0.334], ["As", 0.1151, 0.625, 0.334], ["As", 0.385, 0.875, 0.334], ["As", 0.6151, 0.125, 0.334], ["As", 0.885, 0.375, 0.334], ["As", 0.6151, 0.625, 0.334], ["As", 0.885, 0.875, 0.334], ["Ga", 0.0, 0.0, 0.2863], ["In", 0.25, 0.25, 0.2863], ["Ga", 0.0, 0.5, 0.2863], ["In", 0.25, 0.75, 0.2863], ["Ga", 0.5, 0.0, 0.2863], ["In", 0.75, 0.25, 0.2863], ["Ga", 0.5, 0.5, 0.2863], ["In", 0.75, 0.75, 0.2863], ["As", 0.1151, 0.375, 0.2386], ["As", 0.385, 0.125, 0.2386], ["As", 0.1151, 0.875, 0.2386], ["As", 0.385, 0.625, 0.2386], ["As", 0.6151, 0.375, 0.2386], ["As", 0.885, 0.125, 0.2386], ["As", 0.6151, 0.875, 0.2386], ["As", 0.885, 0.625, 0.2386], ["Ga", 0.0, 0.25, 0.1909], ["In", 0.25, 0.0, 0.1909], ["Ga", 0.0, 0.75, 0.1909], ["In", 0.25, 0.5, 0.1909], ["Ga", 0.5, 0.25, 0.1909], ["In", 0.75, 0.0, 0.1909], ["Ga", 0.5, 0.75, 0.1909], ["In", 0.75, 0.5, 0.1909], ["As", 0.1151, 0.125, 0.1431], ["As", 0.385, 0.375, 0.1431], ["As", 0.1151, 0.625, 0.1431], ["As", 0.385, 0.875, 0.1431], ["As", 0.6151, 0.125, 0.1431], ["As", 0.885, 0.375, 0.1431], ["As", 0.6151, 0.625, 0.1431], ["As", 0.885, 0.875, 0.1431], ["Ga", 0.9966, 0.9995, 0.0941], ["In", 0.2565, 0.2427, 0.0942], ["Ga", 0.9967, 0.4989, 0.0945], ["In", 0.2484, 0.7506, 0.0946], ["Ga", 0.499, 0.0045, 0.094], ["In", 0.7501, 0.2517, 0.0916], ["Ga", 0.4998, 0.5057, 0.0951], ["In", 0.7545, 0.7487, 0.0937], ["As", 0.1142, 0.3692, 0.05], ["As", 0.393, 0.127, 0.0412], ["As", 0.1165, 0.8727, 0.0434], ["As", 0.3858, 0.6277, 0.0463], ["As", 0.6212, 0.4039, 0.0425], ["As", 0.8749, 0.1099, 0.0441], ["As", 0.6215, 0.8842, 0.0481], ["As", 0.8802, 0.6178, 0.0421], ["Ga", 0.995, 0.2491, 0.0043], ["In", 0.2562, 0.9869, 0.9925], ["Ga", 0.0368, 0.7076, 0.0017], ["In", 0.267, 0.474, 0.0037], ["Ga", 0.5029, 0.2822, 0.9968], ["In", 0.7524, 0.9692, 0.9852], ["Ga", 0.4897, 0.7786, 0.0032], ["In", 0.7064, 0.5665, 0.9845], ["O", 0.2649, 0.5514, 0.8144], ["O", 0.224, 0.2968, 0.5459], ["Zr", 0.4609, 0.0032, 0.9174], ["Zr", 0.5446, 0.3701, 0.5678], ["Zr", 0.2072, 0.276, 0.7007], ["O", 0.1006, 0.1144, 0.4993], ["O", 0.089, 0.1326, 0.6747], ["Zr", 0.2155, 0.0231, 0.6502], ["O", 0.2272, 0.0625, 0.5859], ["Zr", 0.8482, 0.3968, 0.5607], ["Zr", 0.8627, 0.7415, 0.9139], ["O", 0.8527, 0.076, 0.9397], ["O", 0.2158, 0.8596, 0.5439], ["O", 0.452, 0.3785, 0.5086], ["Zr", 0.212, 0.8956, 0.8847], ["O", 0.4541, 0.1846, 0.9094], ["O", 0.0686, 0.9957, 0.8595], ["O", 0.3854, 0.8595, 0.8882], ["O", 0.9089, 0.5332, 0.5973], ["Zr", 0.7096, 0.994, 0.868], ["O", 0.2231, 0.6845, 0.7406], ["Zr", 0.6798, 0.4566, 0.6583], ["Zr", 0.6763, 0.6931, 0.8076], ["O", 0.8165, 0.6814, 0.8488], ["O", 0.0924, 0.1765, 0.9646], ["O", 0.3107, 0.6212, 0.9176], ["Zr", 0.4516, 0.8635, 0.8203], ["O", 0.1051, 0.4793, 0.6295], ["Zr", 0.6195, 0.1022, 0.5651], ["O", 0.6493, 0.0939, 0.4988], ["O", 0.8104, 0.5856, 0.6641], ["O", 0.0225, 0.6829, 0.6894], ["O", 0.5312, 0.4903, 0.901], ["O", 0.7965, 0.8086, 0.9642], ["O", 0.3267, 0.1991, 0.8078], ["O", 0.4563, 0.7752, 0.5637], ["O", 0.4149, 0.5717, 0.7048], ["O", 0.0071, 0.0658, 0.5969], ["O", 0.6611, 0.1234, 0.7805], ["O", 0.8874, 0.3192, 0.9692], ["O", 0.2161, 0.3921, 0.7497], ["Zr", 0.6192, 0.7072, 0.6975], ["O", 0.5443, 0.728, 0.8542], ["Zr", 0.561, 0.6511, 0.5742], ["O", 0.4676, 0.9791, 0.7654], ["O", 0.51, 0.2105, 0.592], ["O", 0.5592, 0.6777, 0.9629], ["Zr", 0.1139, 0.1762, 0.5564], ["O", 0.6864, 0.5273, 0.8157], ["O", 0.119, 0.9419, 0.9376], ["Zr", 0.8065, 0.2337, 0.8212], ["O", 0.9151, 0.3873, 0.8274], ["O", 0.568, 0.6076, 0.6418], ["Zr", 0.1775, 0.1146, 0.816], ["O", 0.7121, 0.7767, 0.6472], ["O", 0.5234, 0.3896, 0.6353], ["O", 0.8765, 0.8775, 0.6141], ["O", 0.4633, 0.0154, 0.5312], ["Zr", 0.4828, 0.2407, 0.6721], ["O", 0.7656, 0.7162, 0.7496], ["O", 0.4712, 0.2573, 0.7416], ["O", 0.635, 0.3217, 0.6966], ["O", 0.0756, 0.0027, 0.7798], ["O", 0.9362, 0.2184, 0.7726], ["Zr", 0.4736, 0.6429, 0.9064], ["O", 0.7399, 0.3334, 0.7791], ["O", 0.9977, 0.4761, 0.5297], ["O", 0.619, 0.273, 0.9526], ["Zr", 0.953, 0.921, 0.8155], ["O", 0.2679, 0.6508, 0.6399], ["O", 0.692, 0.2787, 0.5455], ["Zr", 0.3848, 0.6253, 0.7634], ["O", 0.5247, 0.01, 0.8531], ["O", 0.8574, 0.8887, 0.8771], ["Zr", 0.6001, 0.394, 0.7578], ["Zr", 0.0301, 0.8951, 0.5781], ["O", 0.9284, 0.2231, 0.8845], ["Zr", 0.7827, 0.2413, 0.9303], ["Zr", 0.0314, 0.3859, 0.766], ["Zr", 0.7184, 0.9772, 0.7594], ["O", 0.591, 0.5901, 0.5088], ["O", 0.1962, 0.6078, 0.5296], ["O", 0.3779, 0.9547, 0.6312], ["Zr", 0.9587, 0.4699, 0.6621], ["O", 0.6769, 0.8831, 0.8124], ["O", 0.6191, 0.9561, 0.5982], ["Zr", 0.546, 0.3236, 0.8863], ["O", 0.0068, 0.7208, 0.583], ["Zr", 0.315, 0.3827, 0.8085], ["Zr", 0.9938, 0.0975, 0.7325], ["Zr", 0.0855, 0.5673, 0.5734], ["Zr", 0.9052, 0.1732, 0.631], ["O", 0.0146, 0.7151, 0.9409], ["Zr", 0.3634, 0.9192, 0.5689], ["O", 0.8852, 0.9552, 0.753], ["O", 0.2982, 0.0618, 0.9311], ["O", 0.2682, 0.9086, 0.7002], ["O", 0.7347, 0.364, 0.883], ["O", 0.0419, 0.3384, 0.6987], ["Zr", 0.0463, 0.3523, 0.8765], ["O", 0.9655, 0.9179, 0.5204], ["O", 0.4504, 0.4731, 0.784], ["O", 0.003, 0.7708, 0.7877], ["O", 0.1457, 0.7413, 0.8681], ["O", 0.6857, 0.4694, 0.5864], ["O", 0.7799, 0.5839, 0.9232], ["O", 0.6324, 0.9805, 0.9299], ["O", 0.3241, 0.7649, 0.8055], ["Zr", 0.3862, 0.5216, 0.6454], ["O", 0.167, 0.4094, 0.9207], ["O", 0.1451, 0.5968, 0.983], ["Zr", 0.4467, 0.9508, 0.6946], ["O", 0.4468, 0.524, 0.5788], ["O", 0.9142, 0.4859, 0.729], ["Zr", 0.1402, 0.5926, 0.9175], ["O", 0.6379, 0.5328, 0.7186], ["O", 0.6987, 0.163, 0.8732], ["O", 0.1276, 0.8758, 0.6373], ["O", 0.655, 0.9121, 0.7056], ["O", 0.4134, 0.8941, 0.9735], ["O", 0.8391, 0.35, 0.6414], ["O", 0.3287, 0.3642, 0.6662], ["O", 0.5418, 0.2912, 0.823], ["O", 0.835, 0.0519, 0.8241], ["Zr", 0.8403, 0.7011, 0.6106], ["O", 0.735, 0.7041, 0.5586], ["O", 0.8593, 0.0802, 0.6841], ["Zr", 0.4883, 0.1455, 0.7907], ["O", 0.3636, 0.3378, 0.9723], ["Zr", 0.2895, 0.2502, 0.9193], ["O", 0.3572, 0.3517, 0.8732], ["O", 0.5317, 0.7229, 0.7685], ["O", 0.996, 0.5227, 0.8855], ["O", 0.3228, 0.1437, 0.6826], ["O", 0.1473, 0.1838, 0.754], ["Zr", 0.7341, 0.9537, 0.6438], ["Zr", 0.9295, 0.6531, 0.7419], ["O", 0.7658, 0.111, 0.6056], ["O", 0.2804, 0.9842, 0.833], ["O", 0.8395, 0.3841, 0.4936], ["O", 0.4759, 0.7905, 0.6877], ["Zr", 0.1558, 0.6813, 0.8032], ["O", 0.1352, 0.3431, 0.8223], ["O", 0.5469, 0.0861, 0.6743], ["Zr", 0.1898, 0.7525, 0.6799], ["Zr", 0.8149, 0.5075, 0.861], ["Zr", 0.0224, 0.0811, 0.9184], ["O", 0.9626, 0.2722, 0.5755], ["O", 0.1512, 0.1907, 0.8811], ["O", 0.0427, 0.5589, 0.7841]]}, "definitions": "The barrier for holes is the channel's valence edge less the insulator's, and that for electrons is the insulator's conduction edge less the channel's. By our own rule, the glass's valence edge passes over one filled level for every 20 anions, which in oxides usually puts it 0.2 to 0.7 eV under the highest, and with nitrogen can put it further. Its conduction edge passes over up to as many empty levels that are spread over fewer than ten atoms.", "run_times": ["r²SCAN and HSE06 on the channel's crystal in our DFT code (8 atoms): 279 s on 16 vCPUs (AMD EPYC).", "melt, quench and vibrations of the glass with PET-MAD, 6 runs (99 atoms): 888 to 1,535 s each on 4 vCPUs (AMD EPYC, Intel Xeon).", "r²SCAN relaxation of the glass in our DFT code, 6 runs (99 atoms): 70 to 394 s each on 16 vCPUs (AMD EPYC, Intel Xeon).", "levels of the glass in our DFT code, once with HSE06 and twice with dielectric-dependent PBE0, 6 runs (99 atoms): 195 to 486 s each on 16 vCPUs (AMD EPYC, Intel Xeon).", "melt and quench of the insulator on the channel with PET-MAD, 4 runs (238 atoms): 950 to 1,294 s each on 16 vCPUs (AMD EPYC).", "r²SCAN dynamics of the stack in our DFT code, 156 runs (238 atoms): 785 to 3,862 s each on 16 vCPUs (AMD EPYC, Intel Xeon).", "r²SCAN relaxation of the stack in our DFT code, 8 runs (238 atoms): 218 to 543 s each on 16 vCPUs (AMD EPYC, Intel Xeon)."]}